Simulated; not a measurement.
{"formula": "C10H12Nd2O14", "space_group": "P-1", "property": "band gap under pressure", "method": {"name": "r²SCAN+rVV10, from cells of slightly less and more volume with the shape and atoms relaxed, at 0 K", "program": "our DFT code", "known_error": "In our tests of r²SCAN on nine mostly stiff crystals without moments, the gap's dE/d ln V was on average 1.0 eV from the measured one and its dE/dP 7 meV per GPa, though a soft crystal's error per GPa can be many times that; none of those tests used our PAW files with 4f in the core."}, "notes": ["With 4f held in the core, the band edges are those of the other electrons, and the real crystal may have a 4f level between them.", "The remaining notes are on the crystal's structure and ground state.", "Nd is calculated as trivalent, with its 4f electrons held in the core, so their moment and levels are left out. Its PAW file is pslibrary's, regenerated with an added f projector that was set by agreement with VASP.", "The gap in r²SCAN+rVV10 is usually too narrow, but the 4f levels that are left out, above all Pr's and Tb's, can really lie inside a wide gap, and make the real one narrower still."], "caution": "Some of these results are doubtful; see the notes after them.", "structure": {"cell": {"a": 6.852, "b": 7.363, "c": 7.971, "alpha": 102.09, "beta": 104.39, "gamma": 100.54}, "sites": [["Nd", "2i", 0.0382, 0.1006, 0.282], ["H", "2i", 0.2017, 0.4784, 0.0433], ["H", "2i", 0.3302, 0.6504, 0.9571], ["H", "2i", 0.3817, 0.1438, 0.1047], ["H", "2i", 0.4439, 0.6679, 0.3595], ["H", "2i", 0.4501, 0.4671, 0.782], ["H", "2i", 0.5278, 0.2181, 0.302], ["C", "2i", 0.1187, 0.5384, 0.5225], ["C", "2i", 0.152, 0.7535, 0.1219], ["C", "2i", 0.2918, 0.6271, 0.0769], ["C", "2i", 0.3427, 0.1735, 0.7431], ["C", "2i", 0.484, 0.6577, 0.2345], ["O", "2i", 0.0564, 0.8248, 1.0023], ["O", "2i", 0.1308, 0.789, 0.2759], ["O", "2i", 0.1981, 0.6996, 0.6362], ["O", "2i", 0.2062, 0.0999, 0.5904], ["O", "2i", 0.2135, 0.4356, 0.4457], ["O", "2i", 0.3231, 0.1079, 0.8737], ["O", "2i", 0.3816, 0.1627, 0.23]], "relaxed_in": "r²SCAN+rVV10", "starting_structure": "a measured one from the Crystallography Open Database"}, "values": {"gap_slope_with_pressure_meV_per_GPa": -4.0, "gap_slope_with_log_volume_eV": 0.12, "least_direct_gap_slope_with_log_volume_eV": 0.13, "hydrostatic_bulk_modulus_GPa": 30.7}, "ground_state": {"method": "r²SCAN+rVV10", "program": "our DFT code", "energy_above_hull_meV_per_atom": 89, "band_gap_eV": 4.13, "magnetic_order_without_4f_moments": "none"}, "notes_on_the_results": {"notes": ["With 2% less and more volume (steps of 0.02 in ln V), and the shape and atoms relaxed, the pressure changes by +0.65 and −0.58 GPa, which is a bulk modulus of 30.7 GPa. Each 1% of volume changes a by 0.29%, b by 0.59% and c by 0.29%, and the angles too.", "The r²SCAN+rVV10 gap changes by −6 meV when squeezed and by −1 meV when stretched, so dE/d ln V is 0.12 eV and dE/dP is −4.0 meV per GPa. The two sides differ, so that slope is rough.", "The gap stays direct, so the least direct gap has nearly the same slope.", "A slope of under 1 eV in the volume is within the method's error, so even its sign is unsure."]}, "run_times": {"this_property": ["Our DFT code, r²SCAN+rVV10 relaxation in a fixed cell, 11 runs (38 atoms, 120 k-points): from 44 s (5 steps) to 84 s (10 steps) on 16 vCPUs (AMD EPYC), summing to 11 min.", "Our DFT code, r²SCAN+rVV10 single point with band energies, 3 runs (38 atoms, 36 k-points): from 13 s (bands at 77 k-points) to 16 s (bands at 76 k-points) on 16 vCPUs (AMD EPYC), summing to 43 s.", "Together these used 3.2 vCPU-hours."]}}